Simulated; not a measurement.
{"film": "amorphous InGaZnO₄", "defect": "one F in place of an O", "series": "F atoms in place of O in amorphous InGaZnO₄, from site to site", "method": "Plane-wave PAW DFT in our DFT code, at the one k-point (¼, ¼, ¼) and at the film's own fixed lattice. r²SCAN found the structures, with the middle of a smooth cutoff at 330 eV in the searches and then at 540 eV. HSE06, DD-PBE0 and HISS are single points at those structures, at 510 eV. DD-PBE0 has 1/ε∞ = 0.276 of exact exchange, by the film's calculated ε∞, and HISS is a double range-separated hybrid. An even number of electrons was relaxed without spin, and then tested for a lower magnetic state in r²SCAN, but not in the hybrids. \"HSE06, relaxed\" is no single point, but has each structure converged again in HSE06. At each charge DFT relaxed starting structures about the site. Where a first round of those gave a form of the wanted sort, with an even number of electrons, a learned potential proposed more. The lowest form of that sort was taken, which needn't be the lowest in the cell. Where hops were searched, it then settled, step by step, into any lower minimum that it reaches with its charge kept, either over less than 0.2 eV or, if that minimum is no hop away, by a way no higher than its lowest hop. The film wasn't annealed about it. At +1 it's the ion F⁻ at the chosen O's site, or within 2.5 Å of it. At −1, r²SCAN searched for a form that traps two further electrons on metals, of which one lies within 4.2 Å of that site or of the ion. Where there is none, or the level (+1/−1) lies over the conduction edge, it's a shallow donor as far as this search shows, and any such trap is at most metastable. Its starts had the ion at or beside its site, so that form and level are for an ion that has had no time to diffuse away. Parting into a neutral vacancy and a distant ion is often lower, and is estimated apart, where both were calculated. That adds the vacancy's formation energy to that of the added ion that is its cell's lowest in r²SCAN, with no interaction or barrier. Charge 0 wasn't searched, since all three traps of one electron that we tested gave it to the band in a larger cell. A formation energy has the Fermi level at the same method's conduction edge, counts F from ½F₂ and O from ½O₂ at rest, and has Kumagai and Oba's correction for a charge's images. A level (q/q′) is the Fermi level at which those charges' lowest forms tie. Unless they say otherwise, levels are counted from the same method's conduction edge in the perfect cell, with its atoms at rest, so a positive one is in the band. The valence edge is that cell's highest filled level, and a level under it means that the holes would rather be in the band. Two charges' forms may lie at different places, and what is calculated from both then includes the energy of that move. The edges are from a 2×2×2 mesh through Γ. Electrons that spread over more than a quarter of the atoms are the band's, and give no value. Atoms' charges and spins, lengths and harmonic wavenumbers are r²SCAN's, the last with all but the defect's own atoms held. A free energy adds the ideal gases, those atoms' modes and an O₂'s spin states, less the chosen O's three modes for each O of the film that those atoms include or replace, and no other change in the film's vibrations or edges. To see whether the glass itself had relaxed, each of r²SCAN's forms was undone and relaxed, which can miss a gain. A form one hop away wasn't, and may include one. It's the end of a hop that was recorded, and others may end lower. In, Ga and Zn count as bonded to O, F or N within 2.65, 2.35 and 2.5 Å, and to Cl within 0.35 more. Two anions are bonded within 2.1 Å, or 2.3 with Cl. A metal's count of O leaves out an added O₂. Its bond to O is broken or made if it passes that length by 0.15 Å on both sides. Coordinates are in Å from the middle of the defect's anions, or from the O that has most of a lone hole, as are a form's distances to the chosen site and to other forms. The film's change leaves out any atom that is added or taken out, with its bonds.", "film's_making": "The film is modelled by 8 cubic, periodic and stoichiometric cells of 168 atoms, with no surface and no hydrogen of their own. A learned potential cooled each from a melt, at 10 K/ps from 1,900 to 700 K, at no pressure. r²SCAN relaxed the cells to zero pressure, though a cube keeps a shear stress of about 1 GPa, and aged them: it put a vacancy (neutral, and +2) or a proton at each O, or a hydride beside each metal atom, relaxed, undid that and relaxed again, and kept any form that was over 0.04 eV lower with no O–O or metal–metal bond. A wider search can still find lower ones. A sputtered or ALD film isn't made so, and its structure may differ.", "known_errors": "At 30 sites of ten such defects in three compositions, r²SCAN's search was repeated with up to twice the starts and other random shakes. Of their 55 forms, 51 kept their energy within 0.05 eV. The other four differed by 0.3 to 0.5 eV (20 to 35% of r²SCAN's mean gap), two each way, so a search can miss a lower form. The two that fell were among the five traps beside F or Cl, so the level (+1/−1) may well be too high, there by 0.15 eV. In cells four times as large, relaxed again in r²SCAN at the lower cutoff and with no new search, 55 formation energies moved by 0.13 eV, and 39 levels by 0.12 (root mean squares; both about 9% of that gap). Those of charged added O, of two holes and of two trapped electrons moved by up to 0.5. At the same structures, 16 r²SCAN levels differed in VASP by 0.04 eV, and 47 formation energies by 0.08 (root mean squares; 3 and 6% of that gap). From each method's conduction edge, 27 two-electron levels of added O, and of N, F or Cl in an O's place, lay on average 0.60 eV higher in r²SCAN than in the RPA with G₀W₀'s edge, and 0.42 higher in HSE06 (20 and 14% of G₀W₀'s gap). DD-PBE0's and HISS's differed from the RPA's by 2 and 4% of it (root mean squares).", "lab_check": "No energy or level of this defect in an amorphous film was compared with a measurement, so those and their trends with composition are unchecked. In crystals, the enthalpies of making ZnF₂ and GaF₃ from their metals' oxides and F₂, with O₂ given off, were compared with measured ones, at 298 K and with r²SCAN's harmonic modes. HSE06's were 2.5% off (0.05 eV for each F; a root mean square), within our bar of 0.2 eV, r²SCAN's and DD-PBE0's 3%, and HISS's 6%. In crystalline In₂O₃ and ZnO, r²SCAN's search found no form that traps further electrons. That agrees with measured films of In₂O₃ and (Mg,Zn)O, in which F is a shallow donor, though most of their F gives no carrier. HSE06's gap of amorphous InGaZnO₄ is 21% under measured ones, and DD-PBE0's and HISS's are 8 to 9% over.", "cell": {"atoms": "In24 Ga24 Zn24 O96", "side_Å": 12.92, "film's_density_g/cm³": 5.84}, "site": "cell 8, site 126 (Ga2Zn), an O that was chosen at random, apart from its cell's others", "that_O_in_the_perfect_film": {"its_metals_(and_how_many_O_each_has)": "Ga at 1.84 Å (4 O), Ga at 1.88 Å (4 O), Zn at 2.03 Å (4 O)", "Bader_charge_e": -1.33, "electron's_potential_energy_over_the_mean_at_O_eV": -0.08, "atoms_within_3.5_Å_of_it_xyz": "O 0.00 0.00 0.00; Ga 0.17 -1.39 -1.19; Ga 1.04 1.57 -0.08; Zn -1.73 1.03 -0.28; O -0.59 2.59 -0.21; In 1.31 -0.96 2.15; O 1.79 -2.12 -0.67; O 2.20 1.21 -1.50; O -0.42 0.15 2.89; O -2.78 -0.07 1.09; O -1.22 -2.60 -0.96; O 0.32 -0.89 -2.89; O 2.81 0.10 1.17; O -0.08 -2.42 1.87; O 1.49 2.39 1.50; O -2.93 0.15 -1.60"}, "cell's_gap_eV": {"r²SCAN": 1.45, "HSE06": 2.57, "DD-PBE0": 3.51, "HISS": 3.45, "HSE06, relaxed": 2.63}, "calculated_static_permittivity_in_the_correction": 13.1, "charges": [{"charge": "+1", "starting_structures": "24", "it_is": "a fluoride ion", "its_anions": [{"atom": "F", "its_metals_(and_how_many_O_each_has)": "Ga at 1.90 Å (3 O), Ga at 1.96 Å (3 O)", "Bader_charge_e": -0.79}], "from_the_chosen_site_Å": 0.2, "film's_change": {"furthest_move": "Zn by 2.08 Å", "move_over_0.5_Å": "1 Zn, 1 O and 1 Ga", "bonds_broken": "1 Ga–O and 1 Zn–O", "bonds_made": "1 Ga–O and 2 Zn–O"}, "atoms_within_3.5_Å_xyz": "F 0.00 0.00 0.00; Ga 0.03 -1.41 -1.28; Ga 0.78 1.75 -0.36; O -0.79 2.31 -1.10; In 1.23 -0.93 2.23; O 1.69 -1.99 -0.89; O 2.62 0.19 1.10; O -0.18 -2.31 1.68; O -0.05 -0.47 -2.83; O -0.52 0.22 2.82; O 2.08 1.28 -1.60; Zn -1.44 1.05 -2.48; O -1.38 -2.51 -1.07; O 1.22 2.56 1.21; O -3.01 -0.17 1.04; In 3.25 -0.64 -0.79; In -1.97 -1.31 2.56", "its_own_atoms'_wavenumbers_cm⁻¹": [447, 328, 210], "formation_energy_eV": {"r²SCAN": -1.0, "HSE06": -0.74, "DD-PBE0": -0.33, "HISS": -0.33, "HSE06, relaxed": -0.71}, "of_which_the_images'_correction_in_r²SCAN_eV": 0.11, "to_add_for_a_free_energy_eV": {"against": "1 bar of F₂ and 0.2 bar of O₂"}}, {"charge": "−1", "starting_structures": "39, of which 27 shared their charge with a band, or had no bond to hold it", "it_is": "a fluoride ion, with two electrons trapped near it", "its_anions": [{"atom": "F", "its_metals_(and_how_many_O_each_has)": "Ga at 1.99 Å (4 O), Zn at 2.01 Å (3 O), In at 2.35 Å (5 O)", "Bader_charge_e": -0.8}], "trapped_electrons": {"of_the_highest_filled_level": "Ga with 3 O has 33% (and gains 0.85 e)"}, "from_the_chosen_site_Å": 0.36, "film's_change": {"furthest_move": "Ga by 3.04 Å", "move_over_0.5_Å": "2 Ga, 2 Zn, 2 In and 4 O", "bonds_broken": "3 In–O, 2 Ga–O and 3 Zn–O", "bonds_made": "4 In–O, 3 Ga–O and 4 Zn–O"}, "atoms_within_3.5_Å_xyz": "F 0.00 0.00 0.00; Ga 1.27 1.53 -0.05; Zn -1.49 1.10 0.78; In 1.23 -1.40 1.43; O 2.50 0.11 0.77; O -0.55 2.61 0.02; O 1.44 -2.17 -0.78; O -0.96 0.32 2.58; O 1.95 1.23 -1.74; O -0.44 -0.40 -2.88; Zn -0.14 -2.09 -2.13; O -0.44 -2.47 1.75; O -3.03 -0.12 0.85; Ga -1.78 0.85 -2.47; O 1.44 2.37 1.57; In 3.08 -0.90 -1.10; O -1.60 -2.90 -1.08", "its_own_atoms'_wavenumbers_cm⁻¹": [383, 324, 242], "trapped_electrons'_Kohn–Sham_level_from_the_conduction_edge_eV": {"r²SCAN": 0.2, "HSE06": -0.12, "DD-PBE0": -0.86, "HISS": -0.35, "HSE06, relaxed": -0.37}, "formation_energy_eV": {"r²SCAN": 1.68, "HSE06": 1.72, "DD-PBE0": 1.4, "HISS": 1.82, "HSE06, relaxed": 1.66}, "of_which_the_images'_correction_in_r²SCAN_eV": 0.05, "to_add_for_a_free_energy_eV": {"against": "1 bar of F₂ and 0.2 bar of O₂"}}], "between_the_charges'_forms_in_r²SCAN_Å": {"+1 and −1": 0.3}, "levels_from_the_conduction_edge_eV": {"(+1/−1)": {"r²SCAN": 1.34, "HSE06": 1.23, "DD-PBE0": 0.87, "HISS": 1.08, "HSE06, relaxed": 1.18}}, "stablest_of_these_charges_at_the_conduction_edge,_before_any_hop": {"r²SCAN": "+1", "HSE06": "+1", "DD-PBE0": "+1", "HISS": "+1", "HSE06, relaxed": "+1"}, "those_methods_agree_on_it": true, "formation_energy_of_this_site's_bare_vacancy,_before_any_settling_elsewhere,_by_charge_eV": {"+2": {"r²SCAN": 3.52, "HSE06": 3.74, "DD-PBE0": 4.62, "HISS": 4.96, "HSE06, relaxed": 3.77}, "0": {"r²SCAN": 3.77, "HSE06": 3.61, "DD-PBE0": 3.69, "HISS": 4.1, "HSE06, relaxed": 3.6}}, "energy_of_filling_it_from_½F₂,_with_electrons_at_the_conduction_edge_eV": {"from charge 0 to +1": {"r²SCAN": -4.76, "HSE06": -4.35, "DD-PBE0": -4.02, "HISS": -4.43, "HSE06, relaxed": -4.31}, "from charge +2 to +1": {"r²SCAN": -4.52, "HSE06": -4.48, "DD-PBE0": -4.95, "HISS": -5.29, "HSE06, relaxed": -4.48}}, "if_it_parts_into_that_vacancy_and_a_distant_ion": {"added_ions_compared_in_this_cell": 4, "formation_energy_of_the_lowest_at_−1_eV": {"r²SCAN": -3.44, "HSE06": -3.54, "DD-PBE0": -4.01, "HISS": -4.3, "HSE06, relaxed": -3.57}, "its_sum_with_the_neutral_vacancy's_eV": {"r²SCAN": 0.32, "HSE06": 0.08, "DD-PBE0": -0.32, "HISS": -0.2, "HSE06, relaxed": 0.04}, "that_sum_over_the_searched_form_at_−1_eV": {"r²SCAN": -1.36, "HSE06": -1.64, "DD-PBE0": -1.72, "HISS": -2.02, "HSE06, relaxed": -1.62}, "level_(+1/−1)_with_that_sum,_from_the_conduction_edge_eV": {"r²SCAN": 0.66, "HSE06": 0.41, "DD-PBE0": 0.01, "HISS": 0.07, "HSE06, relaxed": 0.37}}, "notes": ["At charge +1, this is the form into which it settled while its hops were searched, 0.27 eV under the first search's lowest in r²SCAN. ", "At charge +1, the film doesn't go back once the defect is undone, but in r²SCAN stays 0.06 eV over where it began.", "At charge −1, in r²SCAN and HSE06, the highest filled level lies over the conduction edge or within 0.3 eV of it, so in a larger cell the band may take its electrons.", "At charge −1, the film doesn't go back once the defect is undone, but in r²SCAN stays 1.29 eV over where it began.", "In r²SCAN, HSE06, DD-PBE0, HISS and relaxed HSE06 it's a shallow donor here, unless the ion can leave its site behind, and this form at −1 is at most metastable."], "note_on_the_runs": "A run of rough relaxations has up to four, with the time of all and the steps of the longest.", "run_times": ["rough r²SCAN relaxations of a search, in our DFT code, 35 runs (168 atoms): 71 to 2,359 s each on 4 vCPUs (AMD EPYC, Intel Xeon).", "relaxations with a learned potential, and not DFT (168 atoms): 7 s on one shared H100.", "r²SCAN relaxation and single point, in our DFT code, 5 runs (168 atoms): 470 to 892 s each on 8 vCPUs (Intel Xeon).", "single points in HSE06, DD-PBE0, HISS, with the search for lower states, in our DFT code, 3 runs (168 atoms): 53 to 62 s each on one H100.", "HSE06 relaxation and single point, in our DFT code, 3 runs (168 atoms): 28 to 30 s each on one H100.", "r²SCAN force constants by finite differences, in our DFT code, 4 runs (168 atoms): 181 to 731 s each on 8 vCPUs (AMD EPYC, Intel Xeon).", "the molecule F₂ in each method, with its modes, in our DFT code (2 atoms): 120 s on 8 vCPUs (AMD EPYC).", "the molecule O₂ in each method, in our DFT code (2 atoms): 231 s on 8 vCPUs (AMD EPYC).", "rough r²SCAN relaxations of a search, in our DFT code (168 atoms): 45 s on 8 vCPUs (AMD EPYC).", "r²SCAN relaxation and single point, in our DFT code (168 atoms): 18 s on one H100.", "single points in HSE06, DD-PBE0, HISS, with the search for lower states, in our DFT code (168 atoms): 57 s on one H200.", "HSE06 relaxation and single point, in our DFT code (168 atoms): 29 s on one H200.", "single points in r²SCAN, HSE06, DD-PBE0, HISS, with the search for lower states, in our DFT code (168 atoms): 133 s on one H100.", "single points in HSE06, with the search for lower states, in our DFT code (168 atoms): 36 s on one H200."]}